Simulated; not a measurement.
{"material": "amorphous Hf₅₃Sc₂₇Si₁₁Zr₉ oxide", "family": "amorphous high-κ oxides", "design": {"base": "Hf", "second": "Si", "second_percent": 11, "third": "Zr", "third_percent": 9, "fourth": "Sc", "fourth_percent": 27, "nitrogen": 0}, "nominal_atomic_percent": {"Hf": 18.5, "O": 65.1, "Sc": 9.42, "Si": 3.84, "Zr": 3.14}, "method": "One cell of this glass, which learned potentials quenched from the melt and DFT then relaxed. One cell's values scatter about the glass's. Springs kept the hot anions from pairing. So fast a quench leaves more disorder than a real glass has, and the composition may really crystallise or unmix. VASP then calculated the cells in r²SCAN+rVV10 at one k-point, without spin. A cell counts as relaxed if no force is over 0.15 eV/Å. A learned potential proposes how the ions follow a strain or a field, and directions in which it slides are pinned. That can leave one cell's modulus a fifth too high. The moduli are Voigt's averages, an upper bound. Neighbours are counted within 1.32 times the cation's usual distance to its three nearest anions, and their means are over the cations. The mean bond length averages each kind of bond's median. The formation energy is from the elements' crystals and molecules, whose runs had their own cutoff and k-meshes, with no correction. The electrons' responses are plain r²SCAN's. The spectrum is of independent electrons on a finer mesh, with the empty bands raised by HSE06's shift. Tauc's line is fitted where α is 30,000 to 200,000 per cm, and no gap is given where it ends well below the cells' lowest transitions. The index is at 633 nm, from ε∞ in a finite field, with that spectrum's dispersion.", "check_against_measurements": {"summary": "Against measurements on dense films and bulk glasses of oxides and oxynitrides, this method's mean error, and its root-mean-square error in a change, were: density 1% low and 5% (45 cases); Young's modulus 18% low and 21% (29 cases); index 1% high and 3% (34 cases); dielectric constant κ 3% low and 37% (76 cases); Tauc gap 13% low and 23% (31 cases, and 1 with no value). Over amorphous materials of all sorts, they were 1% high and 2% for 50 bond lengths, and 1% high and 13% for 53 coordination numbers. No formation energy or thermal conductivity was compared.", "properties": {"density": {"bar": "met", "least_change_taken_as_resolved": "12%"}, "Young's modulus": {"bar": "missed, with an error in a change of 21% (23% among films), against a bar of 11% and 64% for predicting no change", "least_change_taken_as_resolved": "26%"}, "refractive index": {"bar": "missed, with an error in a change of 4.1% among films, against a bar of 3.5% and 19% for predicting no change", "least_change_taken_as_resolved": "7%"}, "dielectric constant κ": {"bar": "missed, with an error in a change of 37% (45% among films), against a bar of 15% and 90% for predicting no change", "least_change_taken_as_resolved": "57%"}, "Tauc gap": {"bar": "missed, with an error in a change of 23%, against a bar of 9% and 39% for predicting no change", "least_change_taken_as_resolved": "26%"}, "mean bond length": {"bar": "missed, with an error in a change of 2.7% among films, against a bar of 2% and 22% for predicting no change", "least_change_taken_as_resolved": "4%"}, "mean coordination number": {"bar": "missed, with an error in a change of 13% (15% among films), against a bar of 10% and 69% for predicting no change", "least_change_taken_as_resolved": "17%"}}}, "atoms_in_the_cell": {"Hf": 19, "O": 67, "Sc": 10, "Si": 4, "Zr": 3}, "density_g_per_cm3": 6.865, "youngs_modulus_gpa": 128.997, "mean_coordination": 6.083, "mean_bond_length_angstrom": 2.077, "formation_energy_ev_per_atom": -3.644, "static_dielectric_constant": 18.339, "refractive_index": 2.029, "tauc_gap_ev": 5.407, "bulk_modulus_gpa": 117.471, "shear_modulus_gpa": 48.974, "electronic_dielectric_constant": 3.997, "hse06_gap_between_levels_at_gamma_ev": 5.132, "failures": [], "structure_from_the_learned_potential": {"cubic_cell_side_angstrom": 10.884, "positions_angstrom": {"Hf": [[10.747, 6.735, 5.472], [1.207, 10.283, 6.289], [6.263, 2.864, 8.55], [7.755, 5.271, 3.299], [1.836, 8.855, 10.834], [9.133, 0.977, 7.238], [8.038, 7.423, 1.003], [0.611, 0.959, 9.688], [3.71, 0.501, 4.567], [3.115, 3.551, 9.522], [2.174, 7.408, 7.915], [10.385, 3.526, 4.871], [10.862, 6.07, 2.059], [3.814, 0.014, 8.288], [6.338, 9.029, 2.921], [8.111, 1.704, 10.792], [8.764, 10.206, 4.444], [5.734, 4.503, 0.486], [2.649, 5.619, 4.416]], "O": [[1.387, 4.061, 5.121], [6.481, 4.049, 2.32], [8.54, 8.05, 9.94], [4.62, 9.706, 3.67], [10.855, 9.87, 10.432], [3.601, 8.964, 1.155], [4.567, 10.577, 6.353], [8.047, 2.731, 7.548], [2.937, 4.377, 7.653], [0.115, 2.612, 3.148], [6.771, 6.979, 2.716], [6.848, 1.108, 9.312], [9.195, 8.058, 4.92], [4.191, 2.877, 0.358], [1.67, 0.787, 4.719], [7.391, 6.07, 5.214], [4.951, 4.49, 9.292], [4.925, 10.518, 10.051], [7.114, 10.866, 3.331], [5.765, 3.382, 6.532], [6.792, 5.238, 7.826], [10.875, 4.286, 1.109], [8.414, 10.651, 0.334], [2.528, 9.417, 4.902], [5.924, 8.325, 9.046], [8.776, 5.682, 1.625], [6.702, 8.639, 5.131], [10.15, 7.741, 1.178], [1.755, 6.396, 6.144], [1.796, 7.063, 1.218], [4.177, 7.075, 7.0], [2.648, 9.253, 7.533], [6.404, 8.88, 0.884], [9.947, 5.411, 3.794], [8.395, 10.17, 8.217], [10.061, 0.062, 3.108], [3.476, 2.285, 5.692], [5.332, 2.083, 4.153], [3.195, 7.761, 9.695], [2.289, 4.943, 10.634], [8.303, 7.572, 7.238], [6.638, 6.279, 10.782], [9.608, 1.681, 9.48], [0.733, 7.728, 9.348], [4.365, 4.662, 4.988], [3.78, 7.229, 4.061], [0.269, 8.251, 6.894], [4.321, 6.011, 0.979], [8.191, 3.523, 4.454], [9.855, 5.083, 6.288], [8.86, 2.513, 1.663], [1.422, 2.637, 8.981], [10.184, 10.507, 5.801], [0.993, 7.021, 3.74], [0.022, 10.696, 8.093], [8.06, 0.831, 5.557], [7.138, 3.493, 10.32], [0.367, 1.569, 0.871], [8.441, 8.896, 2.551], [10.636, 2.304, 6.429], [3.242, 0.842, 2.494], [6.25, 1.368, 1.282], [2.42, 10.818, 10.077], [2.181, 0.83, 7.359], [4.346, 1.956, 8.605], [1.181, 9.727, 1.905], [2.314, 5.0, 2.492]], "Sc": [[1.167, 0.775, 2.793], [4.748, 5.233, 7.252], [7.203, 6.902, 8.846], [2.692, 8.555, 2.97], [4.861, 7.878, 10.789], [7.917, 4.38, 6.439], [1.795, 2.794, 6.814], [4.354, 8.592, 5.632], [7.1, 1.99, 3.144], [6.981, 9.929, 9.762]], "Si": [[2.732, 5.707, 1.079], [10.47, 2.838, 1.619], [7.815, 7.578, 5.688], [4.779, 3.115, 5.277]], "Zr": [[4.435, 0.884, 0.754], [9.942, 9.809, 1.427], [9.966, 8.872, 8.594]]}}, "structure_relaxed_by_dft": {"cubic_cell_side_angstrom": 10.862, "positions_angstrom": {"Hf": [[10.726, 6.721, 5.461], [1.199, 10.274, 6.28], [6.244, 2.864, 8.533], [7.74, 5.255, 3.291], [1.83, 8.854, 10.817], [9.105, 0.971, 7.213], [8.034, 7.41, 1.009], [0.608, 0.96, 9.651], [3.707, 0.51, 4.559], [3.102, 3.554, 9.509], [2.162, 7.394, 7.903], [10.365, 3.516, 4.861], [10.853, 6.058, 2.058], [3.811, 0.017, 8.269], [6.309, 9.005, 2.901], [8.073, 1.692, 10.77], [8.738, 10.17, 4.427], [5.703, 4.484, 0.493], [2.637, 5.617, 4.41]], "O": [[1.388, 4.06, 5.107], [6.472, 4.032, 2.315], [8.527, 8.04, 9.928], [4.604, 9.694, 3.669], [10.837, 9.862, 10.399], [3.622, 8.987, 1.151], [4.565, 10.566, 6.349], [8.033, 2.717, 7.535], [2.94, 4.378, 7.631], [0.118, 2.612, 3.136], [6.77, 6.962, 2.717], [6.832, 1.097, 9.277], [9.172, 8.027, 4.905], [4.163, 2.87, 0.364], [1.66, 0.796, 4.726], [7.364, 6.042, 5.216], [4.934, 4.5, 9.287], [4.924, 10.465, 10.004], [7.089, 10.835, 3.315], [5.755, 3.376, 6.512], [6.785, 5.197, 7.826], [10.853, 4.279, 1.092], [8.385, 10.617, 0.329], [2.527, 9.407, 4.899], [5.928, 8.273, 9.013], [8.777, 5.669, 1.628], [6.684, 8.616, 5.126], [10.144, 7.74, 1.182], [1.757, 6.383, 6.135], [1.811, 7.086, 1.224], [4.168, 7.065, 6.99], [2.64, 9.247, 7.528], [6.398, 8.853, 0.872], [9.933, 5.401, 3.794], [8.373, 10.141, 8.186], [10.042, 0.063, 3.105], [3.469, 2.286, 5.688], [5.318, 2.076, 4.135], [3.188, 7.756, 9.676], [2.278, 4.97, 10.597], [8.305, 7.541, 7.23], [6.633, 6.257, 10.773], [9.582, 1.667, 9.461], [0.731, 7.722, 9.339], [4.36, 4.66, 4.959], [3.785, 7.225, 4.054], [0.283, 8.234, 6.878], [4.314, 6.008, 0.986], [8.191, 3.504, 4.445], [9.846, 5.069, 6.28], [8.842, 2.497, 1.656], [1.408, 2.655, 8.966], [10.149, 10.461, 5.787], [0.998, 7.0, 3.742], [0.014, 10.674, 8.066], [8.034, 0.842, 5.521], [7.102, 3.47, 10.311], [0.363, 1.551, 0.863], [8.424, 8.885, 2.551], [10.613, 2.289, 6.418], [3.228, 0.829, 2.499], [6.218, 1.342, 1.268], [2.429, 10.832, 10.09], [2.166, 0.839, 7.369], [4.331, 1.967, 8.597], [1.181, 9.712, 1.897], [2.275, 5.007, 2.479]], "Sc": [[1.16, 0.781, 2.798], [4.743, 5.225, 7.234], [7.212, 6.855, 8.852], [2.707, 8.568, 2.964], [4.859, 7.859, 10.753], [7.918, 4.361, 6.435], [1.791, 2.798, 6.808], [4.358, 8.573, 5.629], [7.098, 1.973, 3.148], [6.974, 9.895, 9.731]], "Si": [[2.722, 5.716, 1.072], [10.452, 2.829, 1.604], [7.797, 7.55, 5.684], [4.769, 3.113, 5.256]], "Zr": [[4.396, 0.848, 0.744], [9.925, 9.804, 1.417], [9.945, 8.85, 8.566]]}}, "run_times": ["melt and quench on the learned potential PET-MAD-S 1.6 (with VASP's single points, to correct its pressure), 6 runs (98 to 103 atoms): 5,560 to 14,173 s each on 4 vCPUs (AMD EPYC).", "r²SCAN+rVV10 relaxation in VASP, 6 runs (98 to 103 atoms): 324 to 879 s each on 16 vCPUs (AMD EPYC, Intel Xeon).", "r²SCAN response to a field in VASP, 4 runs (98 to 103 atoms): 1,963 to 2,971 s each on 16 vCPUs (AMD EPYC).", "r²SCAN+rVV10 force constants in VASP, 4 runs (98 to 103 atoms): 555 to 970 s each on 16 vCPUs (AMD EPYC, Intel Xeon).", "r²SCAN+rVV10 elastic constants in VASP, with no result: 1,786 s on 16 vCPUs (AMD EPYC).", "HSE06 levels in VASP, 4 runs (98 to 103 atoms): 252 to 383 s each on 16 vCPUs (AMD EPYC).", "r²SCAN optical spectrum in VASP, 4 runs (98 to 103 atoms): 527 to 1,018 s each on 16 vCPUs (AMD EPYC, Intel Xeon).", "r²SCAN+rVV10 elastic constants in VASP, 5 runs (98 to 103 atoms): 860 to 3,329 s each on 16 vCPUs (AMD EPYC, Intel Xeon)."]}